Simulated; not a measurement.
{"formula": "Ca2GaTaO6", "space_group": "P2_1/c", "property": "relaxed structure and formation energy", "method": {"name": "r²SCAN", "program": "dft", "known_error": "On oxides and halides in our tests, it missed measured formation enthalpies by 0.07 eV per atom and volumes by 1% on average. Its competing phases and elements may have used any of our builds. Put on one zero, their energies agreed within 0.13 meV per atom in nine of ten, but about one magnetic run in fifty ended in another state."}, "notes": ["A learned potential took the relaxation's first steps, and DFT finished it. No distortion of lower symmetry was looked for, except any that an order of spins or orbitals brings, so the crystal may be unstable against one.", "The values with spin–orbit coupling rest on a further run, with no atom moved. All the others leave it out.", "The hull is built from a list of measured and predicted phases of these elements, in the same method. Most of those were relaxed by a learned potential and then loosely by DFT, which in a few left the potential's cell as it was.", "In our tests the cohesive energies of 22 transition metals missed by 0.4 eV per atom on average, and a compound carries its elements' errors in proportion.", "A label such as O1 counts that element's sites, in the structure's order.", "The formation energy is relative to fcc Ca, α-Ga, bcc Ta and O₂ molecules.", "Our list of phases has no other structure of this formula, so none was compared.", "In a wide-gap oxide of Ti, V, Nb, Ta, Mo or W, the gap in r²SCAN is typically 0 to 15% below the measured edge of absorption, by our tests."], "structure": {"cell": {"a": 5.404, "b": 5.514, "c": 9.388, "beta": 124.96}, "sites": [["Ca", "4e", 0.2383, 0.045, 0.7486], ["Ga", "2a", 0, 0, 0], ["Ta", "2d", 0.5, 0, 0.5], ["O", "4e", 0.1639, 0.2073, 0.4573], ["O", "4e", 0.2494, 0.7086, 0.4555], ["O", "4e", 0.3332, 0.023, 0.2498]], "relaxed_in": "r²SCAN", "before_relaxation": {"source": "a guess, made by putting other elements into a known structure and scaling its cell", "space_group": "P2_1/c", "cell": {"a": 5.482, "b": 5.542, "c": 9.505, "beta": 125.05}, "sites": [["Ca", "4e", 0.2402, 0.0368, 0.7486], ["Ga", "2a", 0, 0, 0], ["Ta", "2d", 0.5, 0, 0.5], ["O", "4e", 0.1678, 0.2178, 0.4607], ["O", "4e", 0.2423, 0.7085, 0.4599], ["O", "4e", 0.3206, 0.0173, 0.2447]]}}, "values": {"formation_energy_eV_per_atom": -3.048, "energy_above_hull_meV_per_atom": 0, "cohesive_energy_eV_per_atom": 6.25, "band_gap_eV": 4.95, "gap_is_direct": false, "least_direct_gap_eV": 5.06, "density_g_per_cm3": 6.18, "volume_Å3_per_atom": 11.46, "magnetic_order": "none", "formation_energy_with_spin_orbit_eV_per_atom": -3.046, "band_gap_with_spin_orbit_eV": 4.88, "least_direct_gap_with_spin_orbit_eV": 4.97, "dimensions_of_bonding": 3, "is_polar": false, "nearest_neighbours_Å": {"Ga–O": 1.98, "Ta–O": 1.98, "Ca–O": 2.34}, "neighbours": {"Ca": "8 O at 2.34 to 2.72 Å [2 more O at 3.12 to 3.17 Å]", "Ga": "6 O (2 at 1.98 and 4 at 1.99 Å) [GaO₆ octahedron]", "Ta": "6 O (4 at 1.98 and 2 at 1.99 Å) [TaO₆ octahedron]", "O1": "1 Ta at 1.98 Å, 1 Ga at 1.99 Å (Ta–O–Ga 153°) and 3 Ca (1 at 2.36, 1 at 2.60 and 1 at 2.68 Å)", "O2": "1 Ta at 1.99 Å, 1 Ga at 1.99 Å (Ta–O–Ga 152°) and 3 Ca (1 at 2.37, 1 at 2.58 and 1 at 2.72 Å)", "O3": "1 Ga at 1.98 Å, 1 Ta at 1.98 Å (Ga–O–Ta 153°) and 2 Ca at 2.34 and 2.44 Å"}, "shortest_distances_of_other_pairs_Å": {"Ca–Ga": 3.16, "Ca–Ta": 3.17, "Ca–Ca": 3.78, "Ga–Ta": 3.85}, "lowest_mixture_of_other_formulas": [{"formula": "Ca4Ta2O9", "space_group": "P2_1/c", "share_of_atoms": 0.562, "formation_energy_eV_per_atom": -3.342, "structure_is_from": "the Materials Project"}, {"formula": "CaGa4O7", "space_group": "C2/c", "share_of_atoms": 0.3, "formation_energy_eV_per_atom": -2.306, "structure_is_from": "the Materials Project"}, {"formula": "Ca2Ta2O7", "space_group": "P2_1", "share_of_atoms": 0.138, "formation_energy_eV_per_atom": -3.328, "structure_is_by_analogy": true}], "energy_above_that_mixture_meV_per_atom": -18}, "notes_on_the_results": {"notes": ["Through its 8 O, Ca shares faces with 1 Ga and 1 Ta, edges with 4 Ca, 2 Ga and 2 Ta, and corners with 6 Ca, 1 Ga and 1 Ta. Through its 6 O, Ga shares faces with 2 Ca, edges with 4 Ca, and corners with 2 Ca and 6 Ta. Through its 6 O, Ta shares faces with 2 Ca, edges with 4 Ca, and corners with 2 Ca and 6 Ga.", "The relaxed crystal is itself among the listed phases, one from our own calculations.", "No moments survive from a start with parallel spins.", "The band gap is indirect, from a point near k = (0.3, 0.26, −0.37) to Γ. The least direct gap lies at the zone-boundary point k = (0.5, 0.5, −0.5). Here k is in the reciprocal axes of the conventional cell."]}, "run_times": {"relaxation_and_ground_state": ["The learned potential PET-MAD, first guess at the structure, which DFT may not use (20 atoms): 11 s on 4 vCPUs (AMD EPYC).", "r²SCAN single point, 2 runs (20 atoms, 36 k-points): 11 s and 18 s (spin-polarised) on 4 vCPUs (AMD EPYC).", "r²SCAN single point (20 atoms, 200 k-points): 12 s on 16 vCPUs (AMD EPYC).", "r²SCAN relaxation (20 atoms, 36 k-points, 4 steps): 10 s on 16 vCPUs (AMD EPYC).", "r²SCAN single point with band energies, 2 runs (20 atoms, 36 k-points): 8 s (bands at 40 k-points) and 13 s (bands at 97 k-points) on 16 vCPUs (AMD EPYC).", "r²SCAN+SOC single point with band energies (20 atoms, 36 k-points, bands at 12 k-points): 17 s on 16 vCPUs (AMD EPYC).", "Together these used 19 vCPU-minutes."]}}